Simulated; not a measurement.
{"formula": "BiRh2Te2", "space_group": "P6_3/mmc", "property": "relaxed structure and formation energy", "method": {"name": "r²SCAN+rVV10", "program": "dft", "known_error": "On layered crystals in our tests, it missed measured formation enthalpies by 0.08 eV per atom and volumes by 1.9% on average. Its competing phases and elements may have used any of our builds. Put on one zero, their energies agreed within 0.13 meV per atom in nine of ten, but about one magnetic run in fifty ended in another state."}, "notes": ["A learned potential took the relaxation's first steps, and DFT finished it. No distortion of lower symmetry was looked for, except any that an order of spins or orbitals brings, so the crystal may be unstable against one.", "The values with spin–orbit coupling rest on a further run, with no atom moved. All the others leave it out. In our tests on four compounds of Pb, formation energies lay 0.12 eV per atom below measured enthalpies on average without the coupling, and 0.03 below with it.", "The hull is built from a list of measured and predicted phases of these elements, in the same method. Most of those were relaxed by a learned potential and then loosely by DFT, which in a few left the potential's cell as it was.", "In our tests the cohesive energies of 22 transition metals missed by 0.4 eV per atom on average, and a compound carries its elements' errors in proportion.", "Without spin–orbit coupling, which lowers free atoms of Tl, Pb, Bi and Po, the cohesive energy is too high.", "The states at the Fermi level are averaged over about 0.1 eV.", "The formation energy is relative to rhombohedral Bi, fcc Rh and trigonal Te.", "Our list of phases has no other structure of this formula, so none was compared."], "values": {"formation_energy_eV_per_atom": -0.329, "energy_above_hull_meV_per_atom": 96, "cohesive_energy_eV_per_atom": 4.17, "band_gap_eV": 0.0, "states_at_fermi_level_per_eV_per_atom": 0.4, "unenhanced_sommerfeld_coefficient_mJ_per_K2_per_mol_of_atoms": 0.95, "density_g_per_cm3": 9.7, "volume_Å3_per_atom": 22.93, "magnetic_order": "none", "formation_energy_with_spin_orbit_eV_per_atom": -0.307, "band_gap_with_spin_orbit_eV": 0.0, "states_at_fermi_level_with_spin_orbit_per_eV_per_atom": 0.41, "dimensions_of_bonding": 2, "is_polar": false, "nearest_neighbours_Å": {"Rh–Te": 2.65, "Bi–Rh": 2.74}, "neighbours": {"Bi": "6 Rh at 2.74 Å [distorted trigonal prism]", "Rh": "3 Te at 2.65 Å, 3 Bi at 2.74 Å and 1 Rh at 2.96 Å", "Te": "3 Rh at 2.65 Å"}, "shortest_distances_of_other_pairs_Å": {"Bi–Bi": 4.0}, "lowest_mixture_of_other_formulas": [{"formula": "BiRhTe", "space_group": "P2_13", "share_of_atoms": 0.6, "formation_energy_eV_per_atom": -0.438, "structure_is_from": "the Materials Project"}, {"formula": "RhTe", "space_group": "P2_1/c", "share_of_atoms": 0.4, "formation_energy_eV_per_atom": -0.406, "structure_is_by_analogy": true}], "energy_above_that_mixture_meV_per_atom": 96}, "structure": {"cell": {"a": 3.995, "c": 16.588}, "sites": [["Bi", "2c", "1/3", "2/3", 0.25], ["Rh", "4e", 0, 0, 0.1607], ["Te", "4f", "1/3", "2/3", 0.5818]], "relaxed_in": "r²SCAN+rVV10", "before_relaxation": {"source": "a calculated one from the Alexandria database", "space_group": "P6_3/mmc", "cell": {"a": 4.047, "c": 16.737}, "sites": [["Bi", "2c", "1/3", "2/3", 0.25], ["Rh", "4e", 0, 0, 0.1606], ["Te", "4f", "1/3", "2/3", 0.5826]]}}, "notes_on_the_results": {"notes": ["Through its 3 Te, Rh shares corners with 6 Rh (Rh–Te–Rh 98°). That count leaves out Bi.", "The strongest bonds, judged by their lengths, form layers, and the shortest contact between those is Te–Te at 3.56 Å.", "No lower state came from starting with parallel spins."]}, "run_times": {"relaxation_and_ground_state": ["The learned potential PET-MAD, first guess at the structure, which DFT may not use (10 atoms): 13 s on 4 vCPUs (AMD EPYC).", "r²SCAN+rVV10 single point, 4 runs (10 atoms): from 12 s (243 k-points, light settings) to 29 s (243 k-points, spin-polarised, light settings) on 4 vCPUs (Intel Xeon), summing to 73 s.", "r²SCAN+rVV10 relaxation, 2 runs (10 atoms): 8 s (243 k-points, 7 steps) and 12 s (441 k-points, 4 steps) on 16 vCPUs.", "r²SCAN+rVV10 single point with band energies (10 atoms, 300 k-points, bands at 114 k-points): 15 s on 16 vCPUs (Intel Xeon).", "r²SCAN+rVV10 single point with density of states (10 atoms, 128 k-points, 1,024-point k-mesh for the density of states): 6 s on 16 vCPUs (AMD EPYC).", "r²SCAN+rVV10+SOC single point with density of states (10 atoms, 128 k-points, 1,024-point k-mesh for the density of states): 15 s on 16 vCPUs (AMD EPYC).", "Together these used 21 vCPU-minutes."]}}